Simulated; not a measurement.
{"formula": "CdTe", "space_group": "Pmmn", "property": "band gap", "method": {"name": "HSE06, without phonons or spin–orbit coupling, but for the values that name the coupling", "program": "dft", "known_error": "In our tests on 150 semiconductors to which it gave 1 to 4 eV, HSE06 missed the measured gap by 0.3 eV on average, and was up to about 1 eV too narrow in ionic ones."}, "notes": ["The change that spin–orbit coupling makes to the gap is from HSE06 made self-consistent with it.", "In our tests on 16 gaps under 4 eV, HSE06 with the coupling was 0.2 eV narrower than measured on average, and it can be 1 eV narrower in an ionic crystal."], "caution": "The crystal's structure or ground state is in some doubt; see the notes after the results.", "structure": {"origin_choice": 2, "cell": {"a": 4.587, "b": 14.153, "c": 6.341}, "sites": [["Cd", "2a", 0.25, 0.25, 0.0302], ["Cd", "4e", 0.25, 0.6026, 0.5194], ["Te", "2b", 0.25, 0.75, 0.2276], ["Te", "4e", 0.25, 0.0717, 0.2343]], "relaxed_in": "r²SCAN+rVV10", "starting_structure": "a calculated one from the Alexandria database"}, "values": {"band_gap_eV": 1.69, "gap_type": "direct", "valence_top_at": "Γ", "conduction_bottom_at": "Γ", "least_direct_gap_eV": 1.69, "band_gap_with_spin_orbit_eV": 1.4, "least_direct_gap_with_spin_orbit_eV": 1.4}, "measured": ["Measured on CdTe (cubic, F-43m): band gap 1.45 eV.", "Measured on CdTe (F-43m): band gap 1.45 eV (bulk).", "Measured on CdTe (F-43m): band gap 1.5 eV (bulk).", "Measured on CdTe (F-43m): band gap 1.45 eV (298 K).", "Measured on CdTe (cubic, F-43m): band gap 1.44 eV (direct)."], "ground_state": {"method": "r²SCAN+rVV10", "program": "dft", "energy_above_hull_meV_per_atom": 87, "band_gap_eV": 1.33, "band_gap_with_spin_orbit_eV": 1.09, "magnetic_order": "none"}, "notes_on_the_results": {"notes": ["The remaining notes are on the crystal's structure and ground state.", "The crystal's relaxation moved far from the starting structure.", "The crystal lies 87 meV per atom above another structure of this formula, a measured one (COD 9008840) in space group F-43m."]}, "run_times": {"this_property": ["HSE06 single point with band energies (12 atoms, 36 k-points, bands at 3 k-points): 17 s on 32 vCPUs (AMD EPYC).", "HSE06 single point (12 atoms, 12 k-points): 10 s on 16 vCPUs (AMD EPYC).", "HSE06+SOC single point (12 atoms, 12 k-points): 59 s on 16 vCPUs (AMD EPYC).", "Together these used 27 vCPU-minutes."]}}